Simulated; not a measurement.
{"material": "amorphous In₃₄Sn₂₉Zn₂₉Zr₈ oxide", "nominal_atomic_percent": {"In": 13.39, "O": 60.63, "Sn": 11.42, "Zn": 11.42, "Zr": 3.15}, "how_its_cells_were_made": "The learned potential PET-MAD-S 1.6 cooled 6 melts of about 104 atoms (starting temperature 3100 to 3900 K) at 69 to 86 K/ps, with its pressure corrected to DFT's, to 45% of their starting temperature, and then to 300 K in a few ps. VASP, in r²SCAN+rVV10 without spin, then relaxed each glass's atoms and volume at 0 K. Springs kept the hot anions from pairing. So fast a quench leaves more disorder than a real glass has, and the composition may really crystallise or unmix.", "cell": "Number 5 of 6. One cell's values scatter about the glass's.", "atoms_in_the_cell": {"In": 14, "O": 63, "Sn": 12, "Zn": 12, "Zr": 3}, "structure": {"method": "A learned potential's quench, last relaxed in r²SCAN+rVV10 by our DFT code.", "cubic_cell_side_angstrom": 10.954, "positions_angstrom": {"In": [[6.1, 3.22, 0.93], [3.64, 8.78, 4.28], [6.05, 3.88, 4.71], [0.72, 0.15, 3.7], [6.47, 9.54, 7.79], [6.74, 9.12, 2.52], [6.51, 5.23, 8.34], [8.94, 2.33, 10.13], [9.07, 1.93, 2.76], [3.71, 0.75, 0.95], [0.3, 0.34, 0.36], [2.11, 6.47, 2.1], [5.29, 8.0, 10.44], [8.52, 5.17, 2.76]], "O": [[6.32, 3.73, 6.88], [3.87, 5.47, 1.44], [6.95, 6.85, 9.57], [10.78, 5.88, 9.07], [0.07, 2.52, 10.63], [10.43, 9.89, 6.83], [3.93, 10.84, 4.55], [7.41, 5.59, 4.72], [9.73, 0.45, 4.82], [5.49, 1.83, 5.5], [10.85, 2.37, 4.02], [5.38, 10.81, 2.01], [6.73, 9.7, 9.87], [5.5, 2.6, 2.99], [7.69, 8.37, 6.56], [0.49, 7.79, 2.57], [2.87, 2.41, 7.66], [1.24, 9.23, 4.67], [9.45, 6.33, 1.12], [10.03, 5.52, 4.23], [9.46, 0.22, 10.12], [0.55, 9.17, 0.2], [2.0, 0.11, 1.93], [1.23, 6.42, 0.19], [6.11, 7.59, 1.3], [9.93, 3.76, 1.99], [7.19, 10.53, 4.13], [5.54, 4.16, 10.02], [1.47, 0.99, 5.52], [8.08, 3.29, 4.03], [8.7, 2.57, 6.53], [10.88, 1.62, 8.01], [1.86, 8.18, 8.49], [4.59, 5.17, 4.04], [3.67, 9.47, 10.82], [2.59, 5.44, 7.1], [1.36, 4.46, 1.8], [4.77, 0.92, 10.16], [8.44, 5.55, 7.36], [3.92, 6.46, 9.67], [7.23, 1.87, 9.1], [9.67, 8.47, 9.14], [10.9, 4.0, 6.14], [7.9, 0.02, 7.08], [5.37, 6.43, 7.0], [2.54, 10.59, 7.43], [8.9, 4.35, 10.38], [2.52, 3.41, 4.28], [5.1, 0.34, 7.52], [3.9, 2.9, 0.92], [10.27, 0.4, 2.15], [5.63, 8.03, 4.05], [3.31, 8.14, 2.39], [1.91, 4.12, 9.87], [8.42, 9.32, 1.38], [3.06, 8.11, 6.13], [2.08, 0.68, 10.04], [0.09, 7.27, 6.48], [1.65, 6.05, 4.21], [4.64, 8.76, 8.43], [6.79, 5.03, 1.67], [7.64, 1.8, 0.91], [9.27, 8.41, 4.19]], "Sn": [[0.45, 7.66, 9.82], [6.81, 1.8, 7.18], [8.87, 4.48, 5.77], [8.71, 9.84, 5.47], [1.31, 9.07, 6.73], [5.59, 0.75, 3.79], [0.05, 7.39, 4.45], [10.62, 1.9, 6.03], [3.68, 4.66, 10.58], [1.49, 2.34, 9.07], [3.62, 7.04, 7.75], [3.71, 10.53, 9.08]], "Zn": [[9.86, 8.23, 1.74], [6.48, 7.1, 5.53], [3.65, 3.76, 2.72], [7.79, 5.98, 0.07], [0.68, 5.44, 7.38], [6.63, 0.57, 10.51], [9.78, 10.77, 8.33], [2.23, 9.16, 1.2], [9.16, 7.24, 7.75], [5.31, 6.36, 2.56], [8.54, 9.32, 10.47], [3.08, 5.1, 5.3]], "Zr": [[3.37, 1.15, 6.25], [10.84, 4.72, 0.19], [0.68, 4.13, 3.63]]}}, "density": {"method": "The volume that VASP's r²SCAN+rVV10 gave after the learned potential's quench.", "known_error": "It was 4% from the measured density (root mean square) in 45 oxide glasses and dense films.", "g_per_cm3": 6.44}, "thermal_conductivity": {"method": "Calculated by the harmonic theory of Allen and Feldman, in r²SCAN+rVV10 without spin, by our plane-wave PAW DFT code. That relaxed the cell's atoms again at its volume, to 0.003 eV/Å, and found its force constants by perturbation theory, at 500 eV and Γ. They were interpolated to 4×4×4 wavevectors, with the long-ranged forces of the Born charges. A mode's diffusivity sums its couplings to the others by the heat flux, and we gave that sum's delta function a Gaussian's standard deviation of 0.97 meV, which is four spacings of the lower half of the modes. The modes have Bose–Einstein statistics, and the structure is frozen at every temperature. Anharmonicity, the long free paths of sound waves, any electrons' heat and a film's interfaces are left out.", "known_error": "It usually reads low, and it failed its check on films. For about 55 bulk oxide glasses at room temperature, it gave a median 0.8 of the measured value, and 0.65 to 1.1 for eight in ten. About a quarter of those were measured as diffusivities, which we multiplied by our own heat capacities. For 19 oxide and nitride films the median was 0.8 too, but that range was 0.5 to 1.6, and it predicted the changes between one laboratory's films no better than assuming none. In–Zn and In–Ga–Zn oxides read 0.45 to 0.75, and no oxide of Hf or Zr could be checked. Other temperatures are nearly unchecked, and the cold values can be much lower still, as Si₃N₄'s was at 100 K.", "at_300_k_w_per_m_k": 0.762, "along_x_y_and_z_at_300_k_w_per_m_k": [0.759, 0.714, 0.811], "by_temperature_w_per_m_k": {"100 K": 0.425, "150 K": 0.559, "200 K": 0.652, "250 K": 0.717, "300 K": 0.762, "400 K": 0.816, "500 K": 0.846, "600 K": 0.864}}, "dielectric_response": {"method": "Perturbation theory in r²SCAN+rVV10 by our DFT code, on a shifted 2×2×2 mesh, with the ions' part from the harmonic modes at Γ. One soft mode can dominate that part in a cell.", "known_error": "These weren't themselves checked against measurements. In 356 oxide cells both constants were a median 2% above those of a method in VASP, whose static constant erred by about 25% against measured oxides. That one was 1.6 to 1.8 times too high for five of nine films with much La or Zr, and only 0.4 to 0.6 of the four highest measured constants, those of Nb₂O₅, SrTa₂O₆, LaLuO₃ and a bismuth borate.", "electronic_dielectric_constant": 4.43, "static_dielectric_constant": 18.8, "mean_born_charges_e": {"In": 3.27, "O": -2.15, "Sn": 4.05, "Zn": 2.18, "Zr": 4.91}}, "run_times": ["r²SCAN+rVV10 relaxation, perturbation theory with a field and Allen–Feldman sums in our DFT code (104 atoms): 740 s on 16 vCPUs (AMD EPYC)."]}